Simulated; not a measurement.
{"formula": "C14H10CuI2O5", "space_group": "P-1", "property": "relaxed structure and formation energy", "method": {"name": "r²SCAN+rVV10", "program": "dft", "known_error": "On molecular and organic crystals with hydrogen in our tests, none with a Hubbard U, it put 14 formation energies 0.1 eV per atom below their measured enthalpies, and made volumes 5% too small, on average. Its competing phases and elements may have used any of our builds. Put on one zero, their energies agreed within 0.13 meV per atom in nine of ten, but about one magnetic run in fifty ended in another state."}, "notes": ["The values with spin–orbit coupling rest on a further run, with no atom moved and the spins started along c. All the others leave it out.", "The hull is built from a list of measured and predicted phases of these elements, in the same method. Most of those were relaxed by a learned potential and then loosely by DFT, which in a few left the potential's cell as it was.", "In our tests the cohesive energies of 22 transition metals missed by 0.4 eV per atom on average, and a compound carries its elements' errors in proportion.", "The formation energy leaves out zero-point energy, which matters with so much hydrogen.", "The cohesive energy is relative to free atoms, and not to free molecules.", "An organic compound can lie far above the hull and still keep, since its bonds change only over high barriers.", "The groups are judged by their atoms' distances, and leave out bonds to metals.", "A label such as H1 counts that element's sites, in the structure's order.", "Our list of phases has no other structure of this formula, so none was compared.", "r²SCAN binds monovalent Cu in oxides too weakly against divalent Cu and the metal, by about 0.1 eV for each Cu atom in our test against measurement. So it makes Cu₂O unstable against CuO and Cu, though the real one is stable. r²SCAN binds monovalent Cu in halides too weakly against divalent Cu and the metal, by 0.3 to 0.5 eV for each Cu atom in our tests against measurement. So it makes the real CuCl, CuBr and CuI unstable, and halides with less Cu too stable.", "Without a U, the gap in r²SCAN+rVV10 of a compound with moments on an open d shell can be several times too narrow.", "With spin–orbit coupling a gap in r²SCAN+rVV10 is usually too narrow, so it needn't be nearer the real one than the gap without.", "r²SCAN+rVV10 can choose the wrong magnetic order, or give one to a crystal that really has none."], "caution": "Some of these results are doubtful; see the notes after them.", "structure": {"cell": {"a": 7.269, "b": 10.598, "c": 10.816, "alpha": 84.48, "beta": 72.93, "gamma": 78.06}, "sites": [["Cu", "2i", 0.1524, 0.4697, 0.0377], ["H", "2i", 0.0599, 0.4605, 0.5797], ["H", "2i", 0.0911, 0.091, 0.6585], ["H", "2i", 0.207, 0.3822, 0.356], ["H", "2i", 0.2541, 0.7674, 0.5502], ["H", "2i", 0.2979, 0.8463, 0.0219], ["H", "2i", 0.3148, 0.1694, 0.7523], ["H", "2i", 0.4113, 0.0517, 0.9391], ["H", "2i", 0.4268, 0.4806, 0.1559], ["H", "2i", 0.4499, 0.7373, 0.7063], ["H", "2i", 0.4642, 0.626, 0.939], ["C", "2i", 0.0598, 0.9277, 0.7914], ["C", "2i", 0.0678, 0.7285, 0.9457], ["C", "2i", 0.1222, 0.8552, 0.8924], ["C", "2i", 0.1336, 0.0386, 0.7398], ["C", "2i", 0.2069, 0.4407, 0.7726], ["C", "2i", 0.2108, 0.4116, 0.5487], ["C", "2i", 0.2512, 0.9015, 0.9432], ["C", "2i", 0.26, 0.0826, 0.7928], ["C", "2i", 0.2923, 0.3667, 0.4249], ["C", "2i", 0.3163, 0.0153, 0.8963], ["C", "2i", 0.3175, 0.3949, 0.6399], ["C", "2i", 0.4047, 0.7168, 0.5225], ["C", "2i", 0.4851, 0.3005, 0.3897], ["C", "2i", 0.4863, 0.669, 0.3989], ["O", "2i", 0.0247, 0.4814, 0.7925], ["O", "2i", 0.0888, 0.2965, 0.0639], ["O", "2i", 0.188, 0.652, 0.9966], ["O", "2i", 0.2984, 0.4338, 0.8568], ["O", "2i", 0.405, 0.411, 0.1131], ["I", "2i", 0.1416, 0.1183, 0.2948], ["I", "2i", 0.2928, 0.7039, 0.2826]], "relaxed_in": "r²SCAN+rVV10", "before_relaxation": {"source": "a measured one from the Crystallography Open Database", "space_group": "P-1", "cell": {"a": 7.356, "b": 10.745, "c": 10.907, "alpha": 83.17, "beta": 72.78, "gamma": 77.23}, "sites": [["Cu", "2i", 0.1558, 0.4682, 0.039], ["H", "2i", 0.0749, 0.449, 0.5794], ["H", "2i", 0.0932, 0.0828, 0.6663], ["H", "2i", 0.214, 0.3739, 0.3745], ["H", "2i", 0.2767, 0.7576, 0.5386], ["H", "2i", 0.2918, 0.8456, 0.0063], ["H", "2i", 0.3022, 0.1529, 0.7558], ["H", "2i", 0.3927, 0.0367, 0.931], ["H", "2i", 0.42, 0.462, 0.16], ["H", "2i", 0.4615, 0.7317, 0.6841], ["H", "2i", 0.49, 0.625, 0.927], ["C", "2i", 0.0596, 0.9249, 0.7873], ["C", "2i", 0.069, 0.7241, 0.9403], ["C", "2i", 0.1219, 0.8508, 0.8878], ["C", "2i", 0.1304, 0.0353, 0.7372], ["C", "2i", 0.2042, 0.4378, 0.7767], ["C", "2i", 0.2073, 0.407, 0.5559], ["C", "2i", 0.2483, 0.8947, 0.9384], ["C", "2i", 0.2553, 0.0769, 0.7899], ["C", "2i", 0.2892, 0.3623, 0.4339], ["C", "2i", 0.3112, 0.007, 0.8925], ["C", "2i", 0.3135, 0.3922, 0.6456], ["C", "2i", 0.4087, 0.715, 0.5144], ["C", "2i", 0.4816, 0.3003, 0.3991], ["C", "2i", 0.4907, 0.6684, 0.3928], ["O", "2i", 0.0245, 0.479, 0.796], ["O", "2i", 0.0844, 0.2998, 0.0694], ["O", "2i", 0.1886, 0.6473, 0.9909], ["O", "2i", 0.2945, 0.4307, 0.8599], ["O", "2i", 0.4024, 0.4116, 0.1151], ["I", "2i", 0.1374, 0.1171, 0.2997], ["I", "2i", 0.2982, 0.702, 0.278]]}}, "values": {"formation_energy_eV_per_atom": -0.271, "energy_above_hull_meV_per_atom": 245, "cohesive_energy_eV_per_atom": 5.04, "band_gap_eV": 1.59, "gap_is_direct": true, "least_direct_gap_eV": 1.59, "density_g_per_cm3": 2.45, "volume_Å3_per_atom": 12.17, "magnetic_order": "antiferromagnetic", "kind_of_order_is_decided_in_this_method": true, "net_moment_μB_per_formula_unit": 0.0, "formation_energy_with_spin_orbit_eV_per_atom": -0.27, "band_gap_with_spin_orbit_eV": 1.46, "covalent_groups_of_non_metals_per_formula_unit": {"C7H4IO2": 2, "H2O": 1}, "dimensions_of_bonding": 0, "is_polar": false, "nearest_neighbours_Å": {"H–O": 0.97, "H–C": 1.08, "C–O": 1.26, "C–C": 1.38, "Cu–O": 1.95, "C–I": 2.1}, "neighbours": {"Cu": "5 O at 1.95 to 2.18 Å and 1 Cu at 2.52 Å [CuO₅ square pyramid]", "H1, H2, H3, H4, H5, H6, H7 and H9": "1 C at 1.08 Å", "H8": "1 O at 0.97 Å, facing 1 O at 2.32 Å (O–H···O 134°)", "H10": "1 O at 0.97 Å, facing 1 O at 1.89 Å (O–H···O 156°)", "C1 and C14": "2 C at 1.39 to 1.41 Å (120° apart) and 1 I at 2.10 to 2.11 Å", "C2 and C5": "2 O at 1.26 to 1.28 Å (125° apart) and 1 C at 1.49 to 1.50 Å", "C3 and C11": "3 C at 1.40 to 1.50 Å", "C4, C6, C7, C8, C9, C10, C12 and C13": "1 H at 1.08 Å and 2 C at 1.38 to 1.40 Å (C–C–C 119 to 122°)", "O1, O2, O3 and O4": "1 C at 1.26 to 1.28 Å and 1 Cu at 1.95 to 1.99 Å (C–O–Cu 119 to 124°)", "O5": "2 H at 0.97 Å (104° apart) and 1 Cu at 2.18 Å", "I1 and I2": "1 C at 2.10 to 2.11 Å"}, "lowest_mixture_of_other_formulas": [{"formula": "H2O", "space_group": "R-3", "share_of_atoms": 0.469, "formation_energy_eV_per_atom": -1.067, "structure_is_from": "the Materials Project"}, {"formula": "C", "share_of_atoms": 0.438}, {"formula": "Cu3I4", "space_group": "P-43m", "share_of_atoms": 0.073, "formation_energy_eV_per_atom": -0.217, "structure_is_from": "OQMD"}, {"formula": "I2", "share_of_atoms": 0.021}], "energy_above_that_mixture_meV_per_atom": 245}, "measured": ["Measured at 100 K: a = 7.356 Å, b = 10.745 Å, c = 10.907 Å, α = 83.17°, β = 72.78° and γ = 77.23° (Acta Crystallographica E, 2012; COD 2234104). The relaxed volume is 2.9% smaller. In the measured cell, the relaxed fractional coordinates put every atom but H within 0.12 Å of its measured place, and every H within 0.27 Å. A measured place of H is often rough, above all where it was found with X-rays, which hardly see H and put it too near the atom that it is bonded to."], "notes_on_the_results": {"notes": ["DFT reaches this structure both by itself and after a learned potential has taken the relaxation's first steps. No distortion of lower symmetry was looked for, except any that an order of spins or orbitals brings, so the crystal may be unstable against one.", "Some of its opposed spins lie within one molecule or ion, so they may only be paired there, with no long-range order.", "The strongest bonds, judged by their lengths, form separate Cu₂H₂₀C₂₈O₁₀I₄ groups, and the shortest contact between those is H–O at 1.89 Å. Between atoms other than H it is O–O at 2.81 Å.", "The formation energy is relative to fcc Cu, H₂ molecules, graphite, O₂ molecules and solid I₂.", "The band gap is direct, at the zone-boundary point k = (0, 0, 0.5). The conduction bands are as low at the zone-boundary point k = (0.5, 0, 0), to within 0.01 eV. Here k is in the reciprocal axes of the conventional cell.", "Its band edges weren't searched for again with spin–orbit coupling, so its gap with that may be too wide."]}, "run_times": {"relaxation_and_ground_state": ["The learned potential PET-MAD, first guess at the structure, which DFT may not use (64 atoms): 66 s on 4 vCPUs (Intel Xeon).", "r²SCAN+rVV10 single point, 24 runs: from 7 s (64 atoms, 12 k-points, light settings) to 57 s (128 atoms, 6 k-points, spin-polarised, light settings) on 16 vCPUs, summing to 11 min.", "r²SCAN+rVV10 relaxation, 5 runs (64 atoms, spin-polarised): from 36 s (18 k-points, 2 steps) to 3.8 min (60 k-points, 4 steps) on 16 vCPUs (Intel Xeon), summing to 9.6 min.", "r²SCAN+rVV10 single point with band energies, 3 runs (64 atoms, spin-polarised): from 59 s (12 k-points, bands at 13 k-points) to 5.4 min (60 k-points, bands at 81 k-points) on 16 vCPUs (Intel Xeon), summing to 10 min.", "r²SCAN+rVV10+SOC single point with band energies (64 atoms, 12 k-points, bands at 13 k-points): 3.8 min on 16 vCPUs (Intel Xeon).", "Together these used 9.4 vCPU-hours."]}}